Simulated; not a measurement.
{"formula": "Zr2Si0.5Co0.5", "space_group": "I4/mcm", "property": "random alloy", "of": {"alloy": "Zr2Si1-xCox", "x": 0.5}, "method": {"name": "r²SCAN on a special quasirandom cell of 48 atoms, at 0 K and without the entropy of mixing", "program": "The DFT code, and icet 4.0 for the arrangement", "known_error": "We have no test on such alloys, and in our tests on eight alloys of two metals, the mixing energy missed the measured or fitted one by 17 meV per atom on average, and by 48 in Cu–Au."}, "notes": ["In our tests on metals, r²SCAN made strong magnets' moments 14% too large on average, and gave moments to many that have no magnetic order, which can also shift a mixing energy.", "The distances are means over each shared site's 10 nearest atoms.", "The formation energy is relative to ω-Zr (lower in r²SCAN than its usual form), ferromagnetic fcc Co (lower in r²SCAN than its usual form) and diamond Si.", "Our list of phases has no other structure of this formula, so none was compared.", "r²SCAN puts the magnetic metals Cr, Fe and Co too low in energy beside many of their compounds, so one that has been made can seem unstable, most of all where that element is among its competing phases. In our tests, the formation energies of CoSb, Co₂P, Zr₂Co, HfCo₂, FeGe, FeSi and Cr₃Si lay about 0.1 to 0.2 eV per atom above measured ones, but those of Pt's alloys with Cr or Fe (CrPt₃, FePt, FePt₃ and Fe₃Pt) lay about as far below."], "values": {"mixing_energy_meV_per_atom": 55.1, "interaction_parameter_eV_per_shared_site": 0.662, "formation_energy_eV_per_atom": -0.441, "net_spin_moment_μB_per_atom": null, "mean_sizes_of_spin_moments_in_atomic_spheres_μB": {"Co": 1.0}, "density_g_per_cm3": 6.57, "volume_Å3_per_atom": 19.03, "volume_above_vegards_law_percent": 0.0, "mean_nearest_neighbour_distances_Å": {"Zr–Si": 2.81, "Zr–Co": 2.78, "Si–Si": 2.79, "Si–Co": 2.64, "Co–Co": 2.64}}, "structure": {"cell": {"a": 6.542, "c": 5.334}, "sites": [["Zr", "8h", 0.1616, 0.6616, 0], [{"Si": 0.5, "Co": 0.5}, "4a", 0, 0, 0.25]], "relaxed_in": "r²SCAN", "starting_structure": "one between the relaxed Zr2Si and Zr2Co, both begun in the structure of Zr2Si, which is a measured one from the Crystallography Open Database"}, "ground_state": {"method": "r²SCAN", "program": "dft", "energy_above_hull_meV_per_atom": 78}, "notes_on_the_results": {"notes": ["Among measured and predicted phases the hull is of Zr2Si (I4/mcm), ZrCo (Pm-3m) and Zr, and lies 23 meV per atom below the end members in this structure, from which the mixing energy is taken.", "The mixing energy takes the end members on the cell's own k-points, and would be 55.3 meV per atom with them on their usual meshes. In our tests on small cells of metals, the k-points left errors of up to 4 meV per atom in the mixing energy.", "The cell's spins were started in the antiferromagnetic order that was found for Zr2Co. No other start was tried, so a lower state may exist, and a real alloy's spins may be disordered. The mixing energy is taken from each end member's own lowest state, which for Zr2Si has no moments.", "The cell's net moment of 0.04 μB per atom doesn't count as a value, since it depends on how this one arrangement shares the atoms between the two directions of spin.", "The structure is the supercell's average, in Zr2Si's symmetry, and the atoms lie up to 0.10 Å from its sites. A learned potential took the relaxation's first steps, and DFT finished it."]}, "run_times": {"this_property": ["r²SCAN single point, 23 runs: from 5 s (6 atoms, 96 k-points, spin-polarised) to 31 s (12 atoms, 144 k-points, spin-polarised, light settings) on 4 vCPUs, summing to 6.2 min.", "r²SCAN single point, 7 runs (spin-polarised): from 15 s (24 atoms, 72 k-points, light settings) to 6.7 min (48 atoms, 5×5×5 k-mesh) on 16 vCPUs (AMD EPYC), summing to 8.9 min.", "r²SCAN relaxation, 3 runs (6 atoms): from 6 s (7×7×7 k-mesh, 5 steps) to 19 s (5×5×5 k-mesh, spin-polarised, 7 steps) on 4 vCPUs (AMD EPYC), summing to 36 s.", "r²SCAN relaxation, 4 runs: from 5 s (6 atoms, 768 k-points, 4 steps) to 13 min (48 atoms, 4×4×4 k-mesh, spin-polarised, 6 steps) on 16 vCPUs (AMD EPYC), summing to 14 min.", "r²SCAN single point with band energies (6 atoms, 360 k-points, bands at 216 k-points): 8 s on 4 vCPUs (Intel Xeon).", "r²SCAN single point with band energies (12 atoms, 384 k-points, bands at 193 k-points, spin-polarised): 36 s on 16 vCPUs (AMD EPYC).", "The learned potential PET-OMat, first guess at the structure, which DFT may not use (6 atoms): 12 s on 4 vCPUs (AMD EPYC).", "The learned potential PET-OMat, relaxations of the shaken end members, with the choice of their supercell (48 atoms): 24 s on 4 vCPUs (AMD EPYC).", "icet and the learned potential PET-OMat, search for a special quasirandom structure, and its relaxation to start DFT from (48 atoms): 27 s on 4 vCPUs (AMD EPYC).", "Together these used 6.7 vCPU-hours.", "Its runs, timed or not, include those on its pure end members."]}}